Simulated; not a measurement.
{"formula": "BaRhIrCu", "space_group": "R3m", "property": "relaxed structure and formation energy", "method": {"name": "r²SCAN", "program": "dft", "known_error": "On alloys and other crystals with few anions or none in our tests, it missed measured formation enthalpies by 0.05 eV per atom and volumes by 1.5% on average. Its competing phases and elements may have used any of our builds. Put on one zero, their energies agreed within 0.13 meV per atom in nine of ten, but about one magnetic run in fifty ended in another state."}, "notes": ["A learned potential took the relaxation's first steps, and DFT finished it. No distortion of lower symmetry was looked for, except any that an order of spins or orbitals brings, so the crystal may be unstable against one.", "The values with spin–orbit coupling rest on a further run, with no atom moved and the spins started along c. All the others leave it out.", "The hull is built from a list of measured and predicted phases of these elements, in the same method. Most of those were relaxed by a learned potential and then loosely by DFT, which in a few left the potential's cell as it was.", "In our tests the cohesive energies of 22 transition metals missed by 0.4 eV per atom on average, and a compound carries its elements' errors in proportion.", "The states at the Fermi level are averaged over about 0.1 eV.", "The formation energy is relative to bcc Ba, fcc Rh, fcc Ir and fcc Cu.", "Our list of phases has no other structure of this formula, so none was compared.", "The magnetic orders were compared without spin–orbit coupling, which is strong on Rh and Ir, and can change which is lowest.", "r²SCAN can give a metal moments that are too large, or that the real one lacks, and can choose the wrong order."], "caution": "Some of these results are doubtful; see the notes after them.", "structure": {"cell": {"a": 4.362, "c": 16.522}, "sites": [["Ba", "3a", 0, 0, 0], ["Rh", "3a", 0, 0, 0.1837], ["Ir", "3a", 0, 0, 0.5089], ["Cu", "3a", 0, 0, 0.8163]], "relaxed_in": "r²SCAN", "before_relaxation": {"source": "a calculated one from the Alexandria database", "space_group": "R3m", "cell": {"a": 4.405, "c": 16.657}, "sites": [["Ba", "3a", 0, 0, 0], ["Rh", "3a", 0, 0, 0.1859], ["Ir", "3a", 0, 0, 0.5102], ["Cu", "3a", 0, 0, 0.8153]]}}, "values": {"formation_energy_eV_per_atom": -0.173, "energy_above_hull_meV_per_atom": 36, "cohesive_energy_eV_per_atom": 4.8, "band_gap_eV": 0.0, "states_at_fermi_level_per_eV_per_atom": 0.63, "unenhanced_sommerfeld_coefficient_mJ_per_K2_per_mol_of_atoms": 1.48, "density_g_per_cm3": 9.08, "volume_Å3_per_atom": 22.69, "magnetic_order": "ferromagnetic", "kind_of_order_is_decided_in_this_method": false, "net_moment_μB_per_formula_unit": 0.96, "formation_energy_with_spin_orbit_eV_per_atom": -0.175, "band_gap_with_spin_orbit_eV": 0.0, "states_at_fermi_level_with_spin_orbit_per_eV_per_atom": 0.61, "dimensions_of_bonding": 3, "is_polar": true, "nearest_neighbours_Å": {"Rh–Ir": 2.52, "Ir–Cu": 2.55, "Ba–Cu": 3.04}, "neighbours": {"Ba": "4 Cu (1 at 3.04 and 3 at 3.53 Å), 4 Rh (1 at 3.04 and 3 at 3.53 Å) and 6 Ir (3 at 3.62 and 3 at 3.84 Å)", "Rh": "3 Ir at 2.52 Å, 3 Cu at 2.58 Å and 4 Ba (1 at 3.04 and 3 at 3.53 Å)", "Ir": "3 Rh at 2.52 Å, 3 Cu at 2.55 Å and 6 Ba (3 at 3.62 and 3 at 3.84 Å)", "Cu": "3 Ir at 2.55 Å, 3 Rh at 2.58 Å and 4 Ba (1 at 3.04 and 3 at 3.53 Å)"}, "lowest_mixture_of_other_formulas": [{"formula": "BaRh2Cu", "space_group": "R3m", "share_of_atoms": 0.5, "formation_energy_eV_per_atom": -0.147, "structure_is_from": "Alexandria"}, {"formula": "BaIr2", "space_group": "P4_332", "share_of_atoms": 0.375, "formation_energy_eV_per_atom": -0.362, "structure_is_by_analogy": true}, {"formula": "Cu", "share_of_atoms": 0.125}], "energy_above_that_mixture_meV_per_atom": 36}, "notes_on_the_results": {"notes": ["Another state ties with parallel spins, which are shown by convention.", "The magnetic order is undecided, since the lowest states are too close to rank with confidence."]}, "run_times": {"relaxation_and_ground_state": ["The learned potential PET-MAD, first guess at the structure, which DFT may not use (4 atoms): 12 s on 4 vCPUs (AMD EPYC).", "r²SCAN single point, 9 runs: from 8 s (4 atoms, 108 k-points, spin-polarised) to 29 s (8 atoms, 392 k-points, spin-polarised, light settings) on 4 vCPUs (AMD EPYC), summing to 2.7 min.", "r²SCAN single point, 6 runs (spin-polarised): from 19 s (8 atoms, 392 k-points, light settings) to 61 s (16 atoms, 256 k-points, light settings) on 16 vCPUs (AMD EPYC), summing to 3.5 min.", "r²SCAN relaxation (4 atoms, 500 k-points, spin-polarised, 6 steps): 31 s on 4 vCPUs (AMD EPYC).", "r²SCAN relaxation, 3 runs (spin-polarised): from 30 s (4 atoms, 2,704 k-points, 6 steps) to 38 s (8 atoms, 1,352 k-points, 5 steps) on 16 vCPUs (AMD EPYC), summing to 1.7 min.", "r²SCAN single point (4 atoms, 675 k-points, spin-polarised, light settings): 31 s on 4 vCPUs (AMD EPYC).", "r²SCAN single point (8 atoms, 350 k-points, spin-polarised, light settings): 2.6 min on 16 vCPUs (AMD EPYC).", "r²SCAN single point with band energies (4 atoms, 2,704 k-points, bands at 264 k-points, spin-polarised): 29 s on 16 vCPUs (AMD EPYC).", "r²SCAN single point with density of states (4 atoms, 1,568 k-points, spin-polarised): 21 s on 16 vCPUs (AMD EPYC).", "r²SCAN+SOC single point with density of states (4 atoms, 1,568 k-points): 42 s on 16 vCPUs (AMD EPYC).", "Together these used 2.7 vCPU-hours."]}}